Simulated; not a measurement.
{"material": "amorphous W₆₂Si₃₈", "nominal_atomic_percent": {"Si": 38.0, "W": 62.0}, "how_its_cells_were_made": "The learned potential PET-MAD-S 1.6 cooled 6 melts of about 100 atoms (starting temperature 2800 to 3200 K) at 31 to 35 K/ps, with its pressure corrected to DFT's, to 45% of their starting temperature, and then to 300 K in a few ps. VASP, in r²SCAN at one k-point, without spin, then relaxed each glass's atoms and volume at 0 K. So fast a quench leaves more disorder than a real glass has, and the composition may really crystallise or unmix.", "cell": "Number 3 of 5. One cell's values scatter about the glass's.", "atoms_in_the_cell": {"Si": 38, "W": 62}, "structure": {"method": "A learned potential's quench, relaxed in r²SCAN by VASP.", "cubic_cell_side_angstrom": 11.423, "positions_angstrom": {"Si": [[10.34, 4.49, 6.22], [8.49, 6.36, 11.14], [8.75, 2.15, 2.14], [4.0, 6.89, 8.39], [1.63, 5.38, 8.2], [9.68, 9.88, 0.63], [10.74, 1.38, 7.36], [4.04, 0.7, 2.89], [6.85, 3.99, 2.41], [11.33, 8.28, 9.19], [2.54, 10.7, 9.05], [4.5, 7.99, 2.49], [7.09, 2.11, 8.5], [11.32, 3.06, 10.97], [0.09, 3.86, 4.35], [6.71, 7.9, 7.12], [2.19, 3.32, 1.29], [3.69, 4.12, 4.98], [4.7, 0.45, 7.97], [8.94, 1.31, 4.73], [5.23, 10.13, 11.14], [11.18, 7.02, 2.6], [1.37, 1.0, 5.9], [2.93, 1.52, 10.73], [4.56, 3.36, 0.34], [0.62, 6.33, 4.85], [11.29, 0.78, 3.17], [6.36, 4.25, 7.9], [6.91, 2.34, 10.96], [4.24, 3.28, 7.13], [7.32, 5.76, 4.06], [7.61, 9.54, 8.53], [4.29, 5.23, 10.06], [7.16, 10.58, 4.34], [6.72, 1.26, 5.81], [9.8, 9.07, 4.22], [3.05, 9.01, 10.56], [4.37, 8.31, 5.93]], "W": [[9.0, 10.91, 2.81], [9.0, 3.66, 0.1], [4.82, 5.85, 3.67], [2.07, 2.26, 3.69], [4.81, 2.62, 9.46], [6.4, 6.57, 9.17], [10.52, 0.82, 0.7], [11.03, 6.6, 7.23], [2.02, 6.75, 10.31], [4.21, 1.39, 5.4], [6.86, 8.11, 4.67], [11.31, 3.51, 8.3], [9.28, 1.74, 9.64], [2.02, 10.93, 4.03], [2.02, 5.12, 3.27], [6.51, 4.85, 11.27], [4.65, 10.04, 4.16], [0.5, 8.7, 5.64], [8.09, 5.78, 6.57], [7.74, 0.22, 0.54], [8.59, 0.13, 7.24], [6.61, 0.06, 9.56], [6.52, 6.69, 1.77], [2.52, 8.15, 3.96], [8.64, 4.59, 9.05], [5.06, 0.92, 0.67], [3.64, 5.53, 1.08], [6.65, 1.38, 3.23], [0.29, 9.71, 2.41], [2.74, 6.33, 6.1], [9.11, 8.78, 6.61], [2.11, 8.36, 7.97], [3.3, 10.02, 1.53], [6.24, 3.67, 5.17], [10.92, 5.54, 9.91], [2.16, 3.92, 10.2], [1.74, 0.68, 1.34], [10.63, 7.68, 0.09], [1.7, 3.53, 6.24], [8.54, 2.92, 6.84], [4.41, 3.19, 2.79], [9.15, 5.43, 2.05], [0.57, 5.25, 0.89], [4.92, 9.24, 8.72], [8.98, 7.45, 8.87], [1.98, 7.68, 1.37], [9.63, 6.7, 4.65], [4.88, 7.62, 11.36], [10.67, 11.07, 5.36], [0.25, 10.5, 7.84], [6.15, 10.33, 6.56], [7.51, 8.8, 10.96], [11.13, 3.09, 2.16], [0.62, 0.98, 9.82], [2.48, 1.62, 8.07], [6.38, 9.69, 2.0], [8.91, 3.78, 4.19], [8.74, 8.18, 2.2], [5.36, 5.93, 6.33], [0.84, 9.93, 11.04], [9.68, 10.47, 9.62], [3.05, 10.52, 6.51]]}}, "density": {"method": "The volume that VASP's r²SCAN gave after the learned potential's quench.", "known_error": "Against 31 measured amorphous metals it was 3% high on average, and its root-mean-square error in a change was 9%.", "g_per_cm3": 13.9}, "resistivity": {"method": "Calculated by the Kubo–Greenwood formula, in r²SCAN without spin, by our plane-wave PAW DFT code, at 500 eV on a shifted 3×3×3 mesh. The formula's delta function is broadened to a half-width of 0.1 eV at 1/e of its height. The conductivity is averaged over the axes. The structure is VASP's relaxed one, with no thermal motion, so the temperature enters only by the Fermi function. Spin–orbit coupling, localisation beyond the cell, and a real sample's impurities, voids and surfaces are left out.", "known_error": "It narrowly missed our bar on 93 measured amorphous metals with under 40% of Mn, Fe and Co. It was about 10% low on average, and the root-mean-square error of the logarithm was 26% (32% among films), against 53% for one constant. By a split made afterwards, the 71 that are based on transition metals give 21% against 28%, with 83% of clearly different pairs in the right order, where our bar is 85%. All ten that measure over 300 µΩ cm came out at 0.4 to 0.7 of that. Only one of the 93 held nitrogen, and none was a boride or phosphide of an early transition metal.", "at_300_k_microohm_cm": 176.0, "at_other_broadenings_microohm_cm": {"0.05 eV": 176.0, "0.2 eV": 172.0, "0.4 eV": 160.0}, "notes_on_the_results": {"cautions": ["Among the checked alloys that were calculated at 100 to 200 µΩ cm, one constant did as well as this method (22%), so a small difference from another such alloy may not be real."]}}, "density_of_states": {"method": "Our sums over the same levels, in r²SCAN without spin, by our plane-wave PAW DFT code, each broadened by exp(−x²/s²) with s = 0.15 eV, and counting both spins.", "known_error": "It wasn't checked against measurements. A measured Sommerfeld coefficient is larger than the bare one, by the electrons' coupling to vibrations and spins.", "at_the_fermi_level_per_ev_and_atom": 0.49}, "run_times": ["r²SCAN ground state and Kubo–Greenwood sums in our DFT code (100 atoms): 204 s on 16 vCPUs (AMD EPYC)."]}